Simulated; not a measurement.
{"formula": "MgZnSnF6", "space_group": "P312", "property": "infrared spectrum", "method": {"name": "r²SCAN, from the harmonic vibrations at Γ and the Born charges", "program": "dft", "known_error": "In our tests of r²SCAN on 200 measured infrared and Raman lines of 41 crystals, half of the frequencies were within 1.6% and nine in ten within 7%, soft ones worst, but no intensity was compared with a measurement."}, "notes": ["By symmetry, the optical modes are 3A1, seen in Raman spectra alone; 5A2, seen in infrared spectra alone; and 8E, seen in both Raman and infrared spectra.", "Only a few kinds of bond are examined in naming a mode's motion, so it may also stretch others.", "The lines are at their harmonic, transverse frequencies. Stability away from Γ wasn't calculated. Intensities are areas, averaged over directions and for a mole of the formula as it's written. A relative one has the largest as 100, and is null where symmetry forbids the line. Brackets give the direction of the field that is absorbed. Only the main shares of the kinetic energy are given.", "The values leave out spin–orbit coupling.", "The remaining notes are on the crystal's structure and ground state.", "The gap of a halide in r²SCAN is typically 25 to 35% too narrow, by our tests."], "caution": "Some of these results are doubtful; see the notes after them.", "structure": {"cell": {"a": 5.294, "c": 5.104}, "sites": [["Mg", "1a", 0, 0, 0], ["Zn", "1c", "1/3", "2/3", 0], ["Sn", "1f", "2/3", "1/3", 0.5], ["F", "6l", 0.0284, 0.3273, 0.2137]], "relaxed_in": "r²SCAN", "starting_structure": "a calculated one from the Alexandria database"}, "values": {"infrared_active_lines": 13, "strongest_line_cm-1": 364, "its_intensity_km_per_mol": 571, "total_intensity_km_per_mol": 2988, "highest_polar_longitudinal_frequency_cm-1": 515, "lines": [{"frequency_cm-1": 87, "symmetry": "E (⊥ c)", "relative_intensity": 96, "raman_active": true, "kinetic_energy": "Sn 54%, F 37%"}, {"frequency_cm-1": 88, "symmetry": "A2 (∥ c)", "relative_intensity": 12, "raman_active": false, "kinetic_energy": "F 65%, Sn 33%"}, {"frequency_cm-1": 126, "symmetry": "A2 (∥ c)", "relative_intensity": 69, "raman_active": false, "kinetic_energy": "F 72%, Sn 25%"}, {"frequency_cm-1": 132, "symmetry": "E (⊥ c)", "relative_intensity": 2, "raman_active": true, "kinetic_energy": "F 97%"}, {"frequency_cm-1": 138, "symmetry": "A2 (∥ c)", "relative_intensity": 6, "raman_active": false, "kinetic_energy": "Zn 56%, F 22%, Mg 21%"}, {"frequency_cm-1": 167, "symmetry": "E (⊥ c)", "relative_intensity": 5, "raman_active": true, "kinetic_energy": "F 95%"}, {"frequency_cm-1": 202, "symmetry": "E (⊥ c)", "relative_intensity": 74, "raman_active": true, "kinetic_energy": "F 58%, Zn 38%"}, {"frequency_cm-1": 208, "symmetry": "A1", "relative_intensity": null, "raman_active": true, "kinetic_energy": "F 100%"}, {"frequency_cm-1": 274, "symmetry": "E (⊥ c)", "relative_intensity": 3, "raman_active": true, "kinetic_energy": "F 93%"}, {"frequency_cm-1": 291, "symmetry": "E (⊥ c)", "relative_intensity": 0, "raman_active": true, "kinetic_energy": "F 62%, Zn 21%, Mg 16%"}, {"frequency_cm-1": 330, "symmetry": "A2 (∥ c)", "relative_intensity": 53, "raman_active": false, "kinetic_energy": "F 63%, Zn 21%", "motion": "stretches Zn–F"}, {"frequency_cm-1": 364, "symmetry": "E (⊥ c)", "relative_intensity": 100, "raman_active": true, "kinetic_energy": "F 76%, Mg 18%", "motion": "stretches Zn–F"}, {"frequency_cm-1": 399, "symmetry": "A1", "relative_intensity": null, "raman_active": true, "kinetic_energy": "F 100%"}, {"frequency_cm-1": 401, "symmetry": "A2 (∥ c)", "relative_intensity": 45, "raman_active": false, "kinetic_energy": "Mg 56%, F 43%", "motion": "stretches Mg–F"}, {"frequency_cm-1": 436, "symmetry": "E (⊥ c)", "relative_intensity": 58, "raman_active": true, "kinetic_energy": "Mg 51%, F 47%", "motion": "stretches Mg–F"}, {"frequency_cm-1": 442, "symmetry": "A1", "relative_intensity": null, "raman_active": true, "kinetic_energy": "F 100%"}]}, "ground_state": {"method": "r²SCAN", "program": "dft", "energy_above_hull_meV_per_atom": 58, "magnetic_order": "none"}, "notes_on_the_results": {"notes": ["The second strongest line, at 87 cm⁻¹, is 96% as strong as the strongest, so a small error could make them change places.", "The Born charges, as means over directions and each element's atoms, are 2.15 for Mg, 2.37 for Zn, 3.19 for Sn and −1.28 for F. A line's dipole needn't follow from the mean Born charges, since their principal values run from −2.20 to −0.69 for F."]}, "run_times": {"this_property": ["r²SCAN DFPT Γ-point phonons, permittivity and Born charges with their ground state (9 atoms, 81 k-points, further k-points of its own for the field's response): 20 s on 16 vCPUs (AMD EPYC)."]}}